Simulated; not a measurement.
{"formula": "Rh3Zn2Sn", "space_group": "P-3m1", "property": "Mössbauer parameters", "of": {"nucleus": "119Sn"}, "method": {"name": "r²SCAN", "program": "dft", "known_error": "In our tests its isomer shifts missed 27 measured ones by 0.12 mm/s on average, and its splittings were typically a quarter off, and too large for tin(II)."}, "notes": ["The parameters are for atoms at rest. Velocities are for the γ ray of 23.87 keV. The splitting has the sign of eQVzz, for the excited level's tabulated quadrupole moment Q of −132 mb (Stone, IAEA, INDC(NDS)-0833, 2021).", "The isomer shift is against CaSnO₃ or SnO₂, from the density at the nucleus by a straight line that is fitted to the measured shifts of 27 sites. How well it ranks similar crystals hasn't been tested.", "Spin–orbit coupling is left out, which can move the gradients at and beside Sn. In our tests it moved some heavy elements' by next to nothing, and Bi's in Bi₂Se₃ by over half."], "values": {"sites": {"Sn": {"isomer_shift_mm_per_s": 1.28, "quadrupole_splitting_mm_per_s": -0.07, "Vzz_1e21_V_per_m2": 0.8, "asymmetry": 0, "Vzz_axis": "along c (towards a neighbouring Rh)"}}}, "structure": {"cell": {"a": 4.328, "c": 5.324}, "sites": [["Rh", "1a", 0, 0, 0], ["Rh", "2d", "1/3", "2/3", 0.3332], ["Zn", "2d", "1/3", "2/3", 0.8494], ["Sn", "1b", 0, 0, 0.5]], "relaxed_in": "r²SCAN", "starting_structure": "a guess, made by putting other elements into another crystal's structure, and relaxing or resizing it with learned potentials"}, "ground_state": {"method": "r²SCAN", "program": "dft", "energy_above_hull_meV_per_atom": 0, "magnetic_order": "none"}, "notes_on_the_results": {"notes": ["By Löwdin's projections, Sn's valence shell holds 1.32 s and 2.92 p electrons, of which the p orbital along the axis of Vzz holds 0.97 electrons, and the two across it 0.97 each on average. These counts move charge from anions to cations, so they compare only between sites with like neighbours, and to about 0.03 electron. In our tests an imbalance of under 0.2 electron followed the gradient poorly. In a few test crystals an s electron was worth about +3.6 mm/s of shift, and a p electron −0.4."]}, "run_times": {"this_property": ["r²SCAN single point with electric field gradients (6 atoms, 5,808 k-points): 14 s on 16 vCPUs (AMD EPYC).", "r²SCAN single point with electric field gradients (6 atoms, 2,304 k-points): 14 s on 4 vCPUs (AMD EPYC).", "r²SCAN single point (6 atoms, 1,152 k-points): 18 s on 4 vCPUs (AMD EPYC).", "Together these used 5.9 vCPU-minutes."]}}